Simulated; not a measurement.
{"formula": "ZrSi", "space_group": "Pnma", "property": "relaxed structure and ground state", "method": {"name": "PBEsol", "program": "dft", "in_general": "The crystal is relaxed with density functional theory in a plane-wave PAW code, using PBEsol, a GGA functional, with spin. DFT starts from a learned potential's guess (PET-MAD or PET-OMat) where that lies near the starting structure, and from the starting structure too where the guess goes far. A few collinear magnetic orders are tried wherever a moment survives, and the relaxation keeps the starting symmetry unless such an order lowers it. All this is at 0 K, for perfectly ordered crystals, without zero-point energy, spin–orbit coupling, a Hubbard U or long-range dispersion forces."}, "values": {"volume_Å3_per_atom": 17.28, "density_g_per_cm3": 5.73, "formation_energy_eV_per_atom": -1.026, "band_gap_eV": 0.0, "magnetic_order": "none"}, "structure": {"cell": {"a": 6.944, "b": 3.772, "c": 5.279}, "sites": [["Zr", "4c", 0.1756, 0.25, 0.1254], ["Si", "4c", 0.0429, 0.25, 0.6384]], "relaxed_in": "PBEsol", "starting_structure": "a calculated one from the Materials Project", "before_relaxation": {"space_group": "Pnma", "cell": {"a": 7.007, "b": 3.793, "c": 5.317}, "sites": [["Zr", "4c", 0.1752, 0.25, 0.1246], ["Si", "4c", 0.0427, 0.25, 0.6369]]}}, "notes_on_the_results": {"notes": ["Relaxed ZrSi: space group Pnma, 8 atoms in the primitive cell, 17.28 Å³ per atom, 5.73 g/cm³", "Neighbours: Zr has 7 Si at 2.72 to 2.91 Å and 6 Zr (2 at 3.36 and 4 at 3.40 Å). Si has 2 Si at 2.46 Å (100° apart) and 7 Zr at 2.72 to 2.91 Å.", "Formation energy: −1.026 eV per atom, from hcp Zr (space group P6_3/mmc) and Si (space group Fd-3m).", "Magnetism: no moments. No lower state came from starting with parallel spins.", "Band gap (PBEsol): none, as the valence and conduction bands overlap, by at least 0.64 eV. The density of states at the Fermi level, averaged over about 0.1 eV, is 0.25 per eV per atom."]}, "run_times": {"this_calculation": ["PBEsol single point, 5 runs (8 atoms): from 6 s (240 k-points, light settings) to 13 s (630 k-points) on 4 vCPUs (Intel Xeon), summing to 41 s.", "PBEsol relaxation (8 atoms, 280 k-points, 6 steps): 12 s on 4 vCPUs (Intel Xeon).", "PBEsol single point with band energies, 3 runs (8 atoms, 320 k-points): from 6 s (bands at 17 k-points) to 14 s (bands at 282 k-points) on 4 vCPUs, summing to 27 s.", "PBEsol single point with band energies (8 atoms, 320 k-points, bands at 880 k-points): 7 s on 16 vCPUs (AMD EPYC).", "Together these used 7.2 vCPU-minutes."]}}